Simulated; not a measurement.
{"formula": "Hf", "space_group": "P6_3/mmc", "property": "dilute substitutional solute", "of": {"solute": "Bi"}, "method": {"name": "r²SCAN supercell, relaxed in a fixed cell and corrected for its strain", "program": "dft", "known_error": "In pure non-magnetic metals, plain r²SCAN missed 22 measured heats of solution by 0.13 eV on average and up to 0.5, 32 changes of volume by 0.6 Å³ and up to 3.8, with transition metals' the worst, and 18 bindings with a vacancy by 0.07 eV and up to 0.2, and all three heats at saturation were 0.3 to 0.7 eV too high."}, "notes": ["One atom of Bi took the place of one of Hf in a supercell of 48 atoms that repeats every 10.1 Å, and the atoms were relaxed in the fixed cell.", "No site between the atoms was calculated. Each relaxation kept its starting symmetry, so a lower form with less would have been missed. Zero-point motion and the entropy of vibrations are left out.", "The values leave out spin–orbit coupling."], "caution": "The crystal's structure or ground state is in some doubt; see the notes after the results.", "values": {"replaces": "Hf", "heat_of_solution_from_its_element_eV": -0.06, "heat_of_solution_at_saturation_eV": 0.58, "change_of_volume_Å3_per_solute_atom": 1.2}, "structure": {"cell": {"a": 3.198, "c": 5.047}, "sites": [["Hf", "2c", "1/3", "2/3", 0.25]], "relaxed_in": "r²SCAN", "starting_structure": "a measured one from the Crystallography Open Database"}, "ground_state": {"method": "r²SCAN", "program": "dft", "energy_above_hull_meV_per_atom": 0, "magnetic_order": "none"}, "notes_on_the_results": {"notes": ["Its heat of solution is −0.06 eV, counted from rhombohedral Bi (space group R-3m), so dissolving it gives off heat. At saturation the heat is 0.58 eV, with a chemical potential, counted from the element at 0 K, of −0.64 eV for Bi, in equilibrium with solid Hf₂Bi from the Materials Project. The higher that is, the less dissolves.", "Relaxing moves the nearest atoms: 12 Hf by 0.02 Å outwards on average. By the cell's stress and the host's bulk modulus, each atom of Bi would swell the crystal by 1.2 Å³, or 6% of a mean atom's volume. No moment was put on the solute.", "The remaining notes are on the crystal's structure and ground state.", "Learned potentials relaxed some other structures of this formula and put them higher, and DFT didn't calculate them, so one may still be lower."]}, "run_times": {"this_property": ["Choice of a supercell: 3 s on 16 vCPUs (Intel Xeon).", "r²SCAN single point, 3 runs (2 atoms, 3,888 k-points): 6 to 7 s each on 4 vCPUs (AMD EPYC), summing to 20 s.", "r²SCAN single point (48 atoms, 162 k-points): 3.5 min on 16 vCPUs (AMD EPYC).", "r²SCAN relaxation in a fixed cell, 2 runs (48 atoms, 3×3×3 k-mesh): 59 s (3 steps) and 83 s (5 steps) on 16 vCPUs (AMD EPYC).", "Together these used 96 vCPU-minutes.", "Its runs, timed or not, include those on the perfect crystal, but not any shared ones behind its elements' energies and its competing phases."]}}